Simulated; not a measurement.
{"formula": "InSbSe", "space_group": "Cm", "property": "band gap under pressure", "method": {"name": "r²SCAN+rVV10, from cells of slightly less and more volume with the shape and atoms relaxed, at 0 K", "program": "dft", "known_error": "In our tests of r²SCAN on nine mostly stiff crystals without moments, the gap's dE/d ln V was on average 1.0 eV from the measured one and its dE/dP 7 meV per GPa, though a soft crystal's error per GPa can be many times that."}, "notes": ["Its molecules, chains or layers are only weakly bound to one another, so the modulus, and any slope per GPa, is rough.", "The slopes leave out spin–orbit coupling, which can change them.", "The remaining notes are on the crystal's structure and ground state.", "Without spin–orbit coupling, a narrow gap in r²SCAN+rVV10 of a compound of Sb, Te, Hg or Tl can be too wide as well as too narrow."], "caution": "Some of these results are doubtful; see the notes after them.", "values": {"gap_slope_with_pressure_meV_per_GPa": -4.9, "gap_slope_with_log_volume_eV": 0.15, "least_direct_gap_slope_with_log_volume_eV": -0.66, "hydrostatic_bulk_modulus_GPa": 31.0}, "structure": {"cell": {"a": 12.872, "b": 4.129, "c": 7.381, "beta": 115.65}, "sites": [["In", "2a", 0, 0, 0], ["In", "2a", 0.2273, 0, 0.6477], ["Sb", "2a", 0.2315, 0, 0.0343], ["Sb", "2a", 0.8854, 0, 0.2563], ["Se", "2a", 0.4497, 0, 0.7414], ["Se", "2a", 0.6363, 0, 0.4209]], "relaxed_in": "r²SCAN+rVV10", "starting_structure": "a calculated one from the Alexandria database"}, "ground_state": {"method": "r²SCAN+rVV10", "program": "dft", "energy_above_hull_meV_per_atom": 31, "band_gap_eV": 0.84, "band_gap_with_spin_orbit_eV": 0.76, "magnetic_order": "none"}, "notes_on_the_results": {"notes": ["With 2% less and more volume (steps of 0.02 in ln V), and the shape and atoms relaxed, the pressure changes by +0.67 and −0.58 GPa, which is a bulk modulus of 31.0 GPa. Each 1% of volume changes a by 0.24%, b by 0.12% and c by 0.61%, and the angles too.", "The r²SCAN+rVV10 gap changes by −5 meV when squeezed and by +2 meV when stretched, so dE/d ln V is 0.15 eV and dE/dP is −4.9 meV per GPa. The two sides differ, so that slope is rough.", "The least direct gap changes by +14 meV when squeezed and by −12 meV when stretched, so its dE/d ln V is −0.66 eV and its dE/dP is 21.3 meV per GPa.", "A slope of under 1 eV in the volume is within the method's error, so even its sign is unsure."]}, "run_times": {"this_property": ["r²SCAN+rVV10 relaxation in a fixed cell, 7 runs (6 atoms, 200 k-points): from 9 s (1 step) to 21 s (5 steps) on 16 vCPUs (AMD EPYC), summing to 1.9 min.", "r²SCAN+rVV10 single point with band energies, 3 runs (6 atoms): from 18 s (60 k-points, bands at 64 k-points) to 22 s (144 k-points, bands at 64 k-points) on 4 vCPUs (AMD EPYC), summing to 58 s.", "Together these used 33 vCPU-minutes."]}}